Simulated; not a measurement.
{"formula": "LiCl·H2O", "space_group": "Cmcm", "property": "orbital make-up of the electronic states", "method": {"name": "r²SCAN, with Löwdin's projections of the states", "program": "our DFT code", "known_error": "In our tests on 61 crystals, our DFT code and VASP agreed within 0.05 eV on a centre and 1 point on a share nine times in ten, but another choice of orbitals often changes a share by 10 to 60% of itself, and typically moves a centre by 0.1 eV, or by 0.3 for an early metal's d and 0.7 for a metal's p."}, "notes": ["Our DFT code projects the states on free atoms' orbitals, made orthogonal by Löwdin's method, and our own script averages over energy, so counts and shares are approximate.", "A shell's centre is the mean energy of the middle 80% of its filled states, over all its element's atoms, and its marks are the means around their 10% and 90% points. Its count includes its share of the bonds, so a formally empty shell has one too.", "What a shell has below the lowest energy that is counted, as in the 2s bands of N, O and F, is left out, so its count can be short.", "Energies are from the valence-band top, and states are counted down to −12 eV. A shell may have gaps between its marks, so its centre is a mean and needn't be a level. Weight in a distant band can pull a mark far out, and the centre too.", "The shares of the highest filled and the lowest empty state are means over any states that are degenerate with them. Those within 0.3 eV can differ, since a flatter band nearby can outweigh that state.", "The remaining notes are on the crystal's structure and ground state.", "The gap in r²SCAN is typically 20 to 30% too narrow, by our tests."], "caution": "Some of these results are doubtful; see the notes after them.", "structure": {"cell": {"a": 7.592, "b": 7.681, "c": 7.591}, "sites": [["Li", "4a", 0, 0, 0], ["Li", "4c", 0, 0.3197, 0.25], ["O", "8f", 0, 0.2652, 0.507], ["H", "16h", 0.1004, 0.3147, 0.5705], ["Cl", "8g", 0.2389, 0.0248, 0.25]], "relaxed_in": "r²SCAN", "starting_structure": "a measured one from the Crystallography Open Database"}, "values": {"filled_shells": {"O 2p": {"electrons_per_atom": 5.1, "centre_eV": -4.05, "lower_mark_eV": -7.1, "upper_mark_eV": -1.3}, "H 1s": {"electrons_per_atom": 0.4, "centre_eV": -6.54, "lower_mark_eV": -7.2, "upper_mark_eV": -3.6}, "Cl 3p": {"electrons_per_atom": 5.7, "centre_eV": -0.72, "lower_mark_eV": -1.7, "upper_mark_eV": -0.2}}, "shares_within_0.3_eV_of_the_valence_band_top_percent": {"Cl 3p": 94, "O 2p": 5, "the rest": 1}, "shares_within_0.3_eV_of_the_conduction_band_bottom_percent": {"H 1s": 22, "O 2p": 2, "Cl 3p": 2, "the rest": 74}, "shares_of_the_highest_filled_state_percent": {"Cl 3p": 89, "O 2p": 10}, "shares_of_the_lowest_empty_state_percent": {"H 1s": 21, "O 2p": 2, "the rest": 77}}, "ground_state": {"method": "r²SCAN", "program": "our DFT code", "energy_above_hull_meV_per_atom": 0, "magnetic_order": "none"}, "notes_on_the_results": {"notes": ["The rest of the states lies in shells that aren't named, such as most elements' outer s, or in no orbital, as between the atoms. At the conduction-band bottom it is so large that the named shells are a poor description. Most metals' empty p shells aren't projected on, so their neighbours' counts and shares take in part of that weight."]}, "run_times": {"this_property": ["Our DFT code, r²SCAN single point with density of states (20 atoms, 100 k-points, 968-point k-mesh for the density of states): 13 s on 16 vCPUs (AMD EPYC)."]}}